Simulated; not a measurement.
{"material": "Yb₃Ge₅ on AlN(000-1)", "family": "contacts to nitride semiconductors", "design": {"semiconductor": "AlN", "face": "(000-1)", "contact": "Yb3Ge5"}, "name": "Yb₃Ge₅ on AlN(000-1)", "semiconductor": "AlN", "semiconductor_face": "(000-1)", "contact": "Yb3Ge5", "contact_structure": "AlB₂ type with ordered vacancies", "contact_space_group": "P-62m", "spin": "none, so any magnetic order is left out", "terminating_element": null, "segregated_element": null, "method": "Periodic cells of alternating semiconductor and contact, each with two interfaces and its own orientation of the contact, which takes the strain. The learned potential PET-MAD chose each cell's endings and arrangement. Our DFT code then relaxed all but the semiconductor's middle in r²SCAN (PAW, 480 eV). A barrier joins r²SCAN's Fermi level to the bulk's HSE06 band edges through the electrostatic potential in that middle, with spin–orbit coupling in the valence edge. It is the named face's, and the interface energy is the mean of that face's and the opposite one's. The interface energy is against the bulk semiconductor and the strained contact, whose strain energy is r²SCAN's, at the chemical potentials given, which are in the middle of any range that is left free, and against the pure element for any added atoms. What any stress in that crystal adds to their difference is taken out. The comparison with measurements doesn't test that strain energy. The interface energy with no reservoir has each cell at the potentials that favour it least, of those that the two crystals allow. A relaxation has settled once its forces are under 0.12 eV/Å and the next step promises under 0.03 eV, or once they are under 0.35 eV/Å and two steps have gained under 0.03 eV.", "check_against_measurements": {"summary": "This method failed its comparison with measurements on such contacts. Against published electron barriers of 13 contacts on GaN and AlN, it was 1.16 eV off (root mean square), though studies of n-type and p-type layers differ by more than that among themselves. Within one study, the difference between two contacts was 1.00 eV off, which is worse than the 0.42 eV of predicting none. AlGaN₂, BN, most compounds and interface energies are unchecked. That comparison came before the search was made to favour stoichiometric faces, and a rerun of most of its cases was still worse than predicting none. The calculated gaps of GaN and AlN are 3.15 and 5.61 eV, against a measured 3.43 (Liu et al., MRS Proceedings) and 6.02 (Physical Review B 82, 075208, 2010). So these values are this method's, and aren't known to be a real contact's.", "properties": {}}, "notes": ["on this polar face the barrier is rough, as the potential's slope in the semiconductor's middle is followed in a straight line to the face", "every interface is clean and at 0 K; the search lets the outer 3 to 4 Å of each crystal mix, which for a reactive metal can take up most or all of the contact, as that may be only 11 Å thick", "the search is short and can miss the lowest arrangement, and the barriers have no image lowering or band bending", "the k-mesh is shifted to leave out the zone's centre, so states at a band's very edge aren't sampled; a negative barrier means that the Fermi level lies in the band, and its size is rough", "VASP supplied the band edges' small steps from the k-mesh to the true extrema, and the spin–orbit shift", "in choosing the cells, any more or less N than a stoichiometric face has was priced at whichever end of the semiconductor's range of chemical potentials favours it least", "the search could add or remove outer atoms, so the element that meets the contact needn't be the one that usually ends this face"], "caution": "Some of these results are doubtful; see the notes after them.", "electron_barrier_eV": 3.42, "hole_barrier_eV": 2.19, "hse06_band_gap_eV": 5.61, "interface_energy_J_per_m2": 1.68, "interface_energy_with_no_reservoir_J_per_m2": 1.77, "values_are": "means over the cells", "cells_without_a_result": 0, "barrier_standard_error_eV": 0.19, "barrier_standard_error_is": "from the 0.27 eV by which such a contact's cells usually scatter", "chemical_potentials_against_the_elements_eV": {"Al": -1.63, "N": -1.63, "Yb": -0.88, "Ge": -0.53}, "cells": [{"contact_face": "(10-10)", "contact_strains_percent": [3.6, -1.8], "area_angstrom2": 58.5, "formula": "Al63Ge29N63Yb19", "electron_barrier_eV": 3.4, "hole_barrier_eV": 2.21, "interface_energy_J_per_m2": 1.51, "rough_electron_barrier_at_the_opposite_face_eV": 2.23, "k_mesh": [4, 4, 1], "largest_force_eV_per_angstrom": 0.175, "relaxation_settled": false, "thickest_mixed_layer_angstrom": 0.0, "contact_atoms": 48, "contact_atoms_over_3.6_angstrom_from_the_semiconductors": 38, "structure_from_the_learned_potential": {"lattice_angstrom": [[6.212, 5.38, 0.0], [-7.765, 2.69, 0.0], [-4.556, -0.463, 42.113]], "species": ["Ge", "Ge", "Ge", "Ge", "Yb", "Yb", "Yb", "Yb", "Ge", "Ge", "Ge", "Ge", "Al", "Al", "Al", "Al", "Al", "Al", "Al", "N", "N", "N", "N", "N", "N", "N", "Al", "Al", "Al", "Al", "Al", "Al", "Al", "N", "N", "N", "N", "N", "N", "N", "Al", "Al", "Al", "Al", "Al", "Al", "Al", "N", "N", "N", "N", "N", "N", "N", "Al", "Al", "Al", "Al", "Al", "Al", "Al", "N", "N", "N", "N", "N", "N", "N", "Al", "Al", "Al", "Al", "Al", "Al", "Al", "N", "N", "N", "N", "N", "N", "N", "Al", "Al", "Al", "Al", "Al", "Al", "Al", "N", "N", "N", "N", "N", "N", "N", "Al", "Al", "Al", "Al", "Al", "Al", "Al", "N", "N", "N", "N", "N", "N", "N", "Al", "Al", "Al", "Al", "Al", "Al", "Al", "N", "N", "N", "N", "N", "N", "N", "Al", "Al", "Al", "Al", "Al", "Al", "Al", "N", "N", "N", "N", "N", "N", "N", "Ge", "Yb", "Yb", "Yb", "Ge", "Ge", "Ge", "Ge", "Yb", "Yb", "Yb", "Yb", "Ge", "Ge", "Ge", "Ge", "Yb", "Yb", "Ge", "Ge", "Ge", "Ge", "Ge", "Ge", "Yb", "Yb", "Yb", "Yb", "Ge", "Ge", "Ge", "Ge", "Yb", "Yb", "Ge", "Ge"], "cartesian_positions_angstrom": [[0.718, 2.032, -15.23], [-1.698, 7.685, -14.998], [-3.22, 3.225, -14.884], [2.146, 6.22, -14.896], [3.432, 3.34, -14.73], [-0.611, 4.736, -14.715], [-5.693, 2.705, -13.1], [-1.676, 1.247, -13.047], [0.973, 2.819, -12.823], [-2.016, 6.585, -12.652], [1.739, 5.171, -12.574], [-3.081, 3.678, -12.242], [-1.565, 7.998, -10.331], [0.044, 5.417, -10.285], [1.526, 2.661, -10.299], [3.047, 5.358, -10.263], [-1.588, 2.775, -10.222], [-3.103, 5.341, -10.207], [-4.567, 2.718, -10.118], [-1.562, 0.905, -9.822], [-6.221, 3.55, -9.751], [3.095, 3.558, -9.723], [0.008, 3.616, -9.703], [-1.544, 6.24, -9.668], [1.56, 6.304, -9.61], [-3.085, 3.613, -9.472], [-1.553, 0.897, -7.788], [-6.22, 3.58, -7.764], [3.106, 3.579, -7.759], [0.002, 3.594, -7.756], [-1.549, 6.268, -7.736], [1.547, 6.279, -7.702], [-3.098, 3.596, -7.615], [-0.007, 0.002, -7.215], [1.554, 2.685, -7.209], [3.117, 5.377, -7.207], [-1.529, 2.669, -7.175], [-0.003, 5.372, -7.168], [-4.68, 2.693, -7.156], [-3.108, 5.407, -7.151], [-4.671, 2.689, -5.244], [-3.106, 5.395, -5.243], [-1.538, 2.677, -5.254], [-0.001, 5.375, -5.252], [-0.002, 0.002, -5.274], [1.554, 2.688, -5.272], [3.112, 5.378, -5.269], [-6.22, 3.589, -4.693], [3.099, 3.588, -4.693], [-3.102, 3.585, -4.705], [-1.549, 6.282, -4.69], [-1.552, 0.889, -4.692], [0.004, 3.583, -4.691], [1.556, 6.272, -4.697], [-6.212, 3.586, -2.781], [3.106, 3.586, -2.781], [-3.106, 3.586, -2.781], [-1.553, 6.276, -2.781], [-1.553, 0.897, -2.781], [0.0, 3.586, -2.781], [1.553, 6.276, -2.781], [-4.659, 2.69, -2.193], [-3.106, 5.38, -2.193], [-1.553, 2.69, -2.193], [0.0, 5.38, -2.193], [0.0, 0.0, -2.193], [1.553, 2.69, -2.193], [3.106, 5.38, -2.193], [-4.659, 2.69, -0.294], [-3.106, 5.38, -0.294], [-1.553, 2.69, -0.294], [0.0, 5.38, -0.294], [0.0, 0.0, -0.294], [1.553, 2.69, -0.294], [3.106, 5.38, -0.294], [-6.212, 3.586, 0.294], [3.106, 3.586, 0.294], [-3.106, 3.586, 0.294], [-1.553, 6.276, 0.294], [-1.553, 0.897, 0.294], [0.0, 3.586, 0.294], [1.553, 6.276, 0.294], [-6.212, 3.586, 2.193], [3.106, 3.586, 2.193], [-3.106, 3.586, 2.193], [-1.553, 6.276, 2.193], [-1.553, 0.897, 2.193], [0.0, 3.586, 2.193], [1.553, 6.276, 2.193], [-4.659, 2.69, 2.781], [-3.106, 5.38, 2.781], [-1.553, 2.69, 2.781], [0.0, 5.38, 2.781], [0.0, 0.0, 2.781], [1.553, 2.69, 2.781], [3.106, 5.38, 2.781], [-4.658, 2.687, 4.676], [-3.101, 5.381, 4.675], [-1.556, 2.687, 4.676], [0.0, 5.377, 4.68], [-0.002, 0.004, 4.673], [1.551, 2.691, 4.677], [3.112, 5.381, 4.673], [-6.214, 3.584, 5.273], [3.109, 3.589, 5.27], [-3.106, 3.587, 5.278], [-1.551, 6.286, 5.277], [-1.552, 0.897, 5.301], [-0.01, 3.579, 5.282], [1.56, 6.269, 5.274], [3.122, 3.591, 7.151], [-6.214, 3.586, 7.155], [1.557, 6.255, 7.16], [-1.538, 6.296, 7.165], [-3.114, 3.59, 7.167], [-0.027, 3.577, 7.175], [-1.552, 0.902, 7.2], [1.564, 2.695, 7.732], [-0.002, 5.371, 7.739], [-4.669, 2.675, 7.748], [-3.088, 5.391, 7.758], [3.115, 5.365, 7.808], [0.013, 0.022, 7.823], [-1.593, 2.689, 7.825], [1.562, 2.761, 9.581], [-4.69, 2.582, 9.608], [-0.0, 5.327, 9.624], [-3.007, 5.446, 9.629], [3.095, 5.413, 9.7], [-1.549, 8.057, 9.727], [-1.611, 2.693, 9.739], [-0.013, 3.555, 10.235], [-3.24, 3.648, 10.283], [1.524, 6.231, 10.287], [-1.493, 6.286, 10.315], [3.149, 3.513, 10.341], [-6.12, 3.656, 10.362], [-1.536, 0.897, 10.427], [-4.485, 4.339, 11.593], [0.204, 2.076, 12.094], [0.039, 6.358, 12.364], [3.905, 4.763, 12.445], [-3.848, 1.355, 14.418], [0.013, 0.097, 14.429], [1.439, 4.298, 14.357], [-2.315, 5.758, 14.488], [-4.974, 4.252, 14.742], [-1.266, 2.984, 15.019], [-0.004, 6.26, 16.578], [3.841, 4.944, 16.579], [-3.59, 2.437, 16.782], [0.383, 1.089, 16.742], [-2.715, 4.88, 16.971], [1.203, 3.461, 16.84], [-5.101, 4.23, 18.836], [-1.206, 2.867, 18.83], [2.193, 6.424, 18.826], [-1.683, 7.756, 18.783], [-2.722, 4.792, 20.748], [1.156, 3.449, 20.766], [-3.546, 2.431, 20.906], [0.335, 1.081, 20.892], [3.848, 4.928, 20.978], [-0.04, 6.273, 20.98], [-5.095, 4.257, 22.98], [-1.198, 2.905, 22.986], [-2.39, 5.768, 23.055], [1.503, 4.464, 23.053], [-0.015, 0.063, 23.165], [-3.887, 1.437, 23.216], [3.875, 4.88, 25.122], [-0.096, 6.269, 25.13], [-2.881, 4.355, 25.176], [1.041, 3.108, 25.131]]}, "structure_relaxed_in_r2scan": {"lattice_angstrom": [[6.212, 5.38, 0.0], [-7.765, 2.69, 0.0], [-4.539, -0.37, 40.97]], "species": ["Ge", "Ge", "Ge", "Ge", "Yb", "Yb", "Yb", "Yb", "Ge", "Ge", "Ge", "Ge", "Al", "Al", "Al", "Al", "Al", "Al", "Al", "N", "N", "N", "N", "N", "N", "N", "Al", "Al", "Al", "Al", "Al", "Al", "Al", "N", "N", "N", "N", "N", "N", "N", "Al", "Al", "Al", "Al", "Al", "Al", "Al", "N", "N", "N", "N", "N", "N", "N", "Al", "Al", "Al", "Al", "Al", "Al", "Al", "N", "N", "N", "N", "N", "N", "N", "Al", "Al", "Al", "Al", "Al", "Al", "Al", "N", "N", "N", "N", "N", "N", "N", "Al", "Al", "Al", "Al", "Al", "Al", "Al", "N", "N", "N", "N", "N", "N", "N", "Al", "Al", "Al", "Al", "Al", "Al", "Al", "N", "N", "N", "N", "N", "N", "N", "Al", "Al", "Al", "Al", "Al", "Al", "Al", "N", "N", "N", "N", "N", "N", "N", "Al", "Al", "Al", "Al", "Al", "Al", "Al", "N", "N", "N", "N", "N", "N", "N", "Ge", "Yb", "Yb", "Yb", "Ge", "Ge", "Ge", "Ge", "Yb", "Yb", "Yb", "Yb", "Ge", "Ge", "Ge", "Ge", "Yb", "Yb", "Ge", "Ge", "Ge", "Ge", "Ge", "Ge", "Yb", "Yb", "Yb", "Yb", "Ge", "Ge", "Ge", "Ge", "Yb", "Yb", "Ge", "Ge"], "cartesian_positions_angstrom": [[0.739, 2.065, -15.24], [-1.725, 7.599, -14.922], [-3.212, 3.205, -14.892], [2.138, 6.108, -14.81], [3.436, 3.285, -14.515], [-0.62, 4.697, -14.476], [-5.673, 2.684, -13.176], [-1.666, 1.248, -13.098], [0.953, 2.736, -12.782], [-1.964, 6.718, -12.581], [1.765, 5.111, -12.538], [-3.128, 3.609, -12.287], [-1.558, 8.013, -10.343], [0.039, 5.42, -10.306], [1.526, 2.666, -10.313], [3.046, 5.359, -10.308], [-1.595, 2.779, -10.267], [-3.101, 5.339, -10.281], [-4.568, 2.719, -10.184], [-1.565, 0.913, -9.797], [-6.215, 3.555, -9.72], [3.102, 3.561, -9.713], [-0.002, 3.619, -9.691], [-1.547, 6.244, -9.654], [1.556, 6.308, -9.612], [-3.09, 3.615, -9.485], [-1.556, 0.902, -7.818], [-6.215, 3.578, -7.787], [3.11, 3.578, -7.79], [-0.002, 3.597, -7.777], [-1.554, 6.266, -7.758], [1.548, 6.284, -7.732], [-3.102, 3.597, -7.65], [-0.01, 0.004, -7.204], [1.553, 2.687, -7.2], [3.115, 5.378, -7.198], [-1.534, 2.673, -7.163], [-0.002, 5.377, -7.157], [-4.677, 2.694, -7.139], [-3.11, 5.403, -7.136], [-4.67, 2.69, -5.251], [-3.108, 5.394, -5.251], [-1.542, 2.679, -5.264], [-0.001, 5.377, -5.262], [-0.004, 0.004, -5.287], [1.553, 2.69, -5.285], [3.111, 5.378, -5.283], [-6.221, 3.591, -4.683], [3.098, 3.59, -4.682], [-3.102, 3.586, -4.688], [-1.549, 6.284, -4.68], [-1.553, 0.89, -4.682], [0.003, 3.584, -4.682], [1.557, 6.272, -4.684], [-6.212, 3.586, -2.781], [3.106, 3.586, -2.781], [-3.106, 3.586, -2.781], [-1.553, 6.276, -2.781], [-1.553, 0.897, -2.781], [0.0, 3.586, -2.781], [1.553, 6.276, -2.781], [-4.659, 2.69, -2.193], [-3.106, 5.38, -2.193], [-1.553, 2.69, -2.193], [0.0, 5.38, -2.193], [0.0, 0.0, -2.193], [1.553, 2.69, -2.193], [3.106, 5.38, -2.193], [-4.659, 2.69, -0.294], [-3.106, 5.38, -0.294], [-1.553, 2.69, -0.294], [0.0, 5.38, -0.294], [0.0, 0.0, -0.294], [1.553, 2.69, -0.294], [3.106, 5.38, -0.294], [-6.212, 3.586, 0.294], [3.106, 3.586, 0.294], [-3.106, 3.586, 0.294], [-1.553, 6.276, 0.294], [-1.553, 0.897, 0.294], [0.0, 3.586, 0.294], [1.553, 6.276, 0.294], [-6.212, 3.586, 2.193], [3.106, 3.586, 2.193], [-3.106, 3.586, 2.193], [-1.553, 6.276, 2.193], [-1.553, 0.897, 2.193], [0.0, 3.586, 2.193], [1.553, 6.276, 2.193], [-4.659, 2.69, 2.781], [-3.106, 5.38, 2.781], [-1.553, 2.69, 2.781], [0.0, 5.38, 2.781], [0.0, 0.0, 2.781], [1.553, 2.69, 2.781], [3.106, 5.38, 2.781], [-4.659, 2.694, 4.686], [-3.105, 5.382, 4.687], [-1.553, 2.694, 4.689], [0.001, 5.38, 4.697], [0.004, 0.0, 4.689], [1.558, 2.69, 4.697], [3.106, 5.383, 4.692], [-6.208, 3.583, 5.277], [3.114, 3.591, 5.275], [-3.109, 3.59, 5.275], [-1.556, 6.278, 5.271], [-1.548, 0.9, 5.262], [0.001, 3.582, 5.27], [1.554, 6.286, 5.269], [3.13, 3.593, 7.19], [-6.204, 3.585, 7.194], [1.551, 6.3, 7.181], [-1.557, 6.275, 7.183], [-3.118, 3.595, 7.187], [0.006, 3.576, 7.183], [-1.548, 0.9, 7.164], [1.578, 2.692, 7.735], [0.003, 5.377, 7.713], [-4.657, 2.705, 7.812], [-3.092, 5.373, 7.8], [3.108, 5.402, 7.735], [-0.003, 0.003, 7.76], [-1.57, 2.686, 7.75], [1.65, 2.733, 9.634], [-4.711, 2.699, 9.764], [0.003, 5.313, 9.598], [-3.076, 5.423, 9.748], [3.064, 5.447, 9.625], [-1.557, 8.042, 9.676], [-1.568, 2.676, 9.645], [0.019, 3.537, 10.166], [-3.107, 3.587, 10.344], [1.497, 6.27, 10.273], [-1.495, 6.268, 10.294], [3.151, 3.667, 10.248], [-6.257, 3.622, 10.326], [-1.544, 0.894, 10.342], [-2.781, 3.456, 12.289], [0.118, 2.03, 11.875], [0.002, 6.47, 12.158], [3.844, 4.752, 12.227], [-3.908, 1.41, 14.008], [0.017, 0.099, 14.114], [1.41, 4.25, 14.079], [-2.421, 5.71, 14.123], [-5.06, 4.264, 14.533], [-1.224, 2.99, 14.699], [-0.048, 6.285, 16.123], [3.844, 4.952, 16.108], [-3.583, 2.4, 16.344], [0.339, 1.079, 16.394], [-2.711, 4.908, 16.592], [1.208, 3.571, 16.583], [-5.132, 4.128, 18.296], [-1.259, 2.784, 18.3], [2.076, 6.113, 18.273], [-1.776, 7.544, 18.296], [-2.704, 4.869, 19.926], [1.19, 3.53, 19.931], [-3.565, 2.393, 20.219], [0.334, 1.083, 20.248], [3.856, 4.955, 20.418], [-0.043, 6.298, 20.415], [-5.063, 4.27, 22.117], [-1.218, 2.94, 22.12], [-2.396, 5.763, 22.298], [1.483, 4.405, 22.294], [0.024, 0.18, 22.595], [-3.874, 1.469, 22.566], [3.825, 4.79, 24.195], [-0.106, 6.177, 24.2], [-2.983, 4.067, 24.298], [0.94, 2.808, 24.238]]}}, {"contact_face": "(11-21)", "contact_strains_percent": [4.4, -0.6], "area_angstrom2": 66.8, "formula": "Al72Ge25N72Yb15", "electron_barrier_eV": 3.44, "hole_barrier_eV": 2.17, "interface_energy_J_per_m2": 1.85, "rough_electron_barrier_at_the_opposite_face_eV": 1.91, "k_mesh": [4, 4, 1], "largest_force_eV_per_angstrom": 0.071, "relaxation_settled": true, "thickest_mixed_layer_angstrom": 0.0, "contact_atoms": 40, "contact_atoms_over_3.6_angstrom_from_the_semiconductors": 24, "structure_from_the_learned_potential": {"lattice_angstrom": [[6.212, 5.38, 0.0], [-6.212, 5.38, 0.0], [-3.121, 1.331, 36.976]], "species": ["Yb", "Yb", "Yb", "Ge", "Ge", "Yb", "Yb", "Yb", "Ge", "Ge", "Ge", "Ge", "Ge", "Al", "Al", "Al", "Al", "Al", "Al", "Al", "Al", "N", "N", "N", "N", "N", "N", "N", "N", "Al", "Al", "Al", "Al", "Al", "Al", "Al", "Al", "N", "N", "N", "N", "N", "N", "N", "N", "Al", "Al", "Al", "Al", "Al", "Al", "Al", "Al", "N", "N", "N", "N", "N", "N", "N", "N", "Al", "Al", "Al", "Al", "Al", "Al", "Al", "Al", "N", "N", "N", "N", "N", "N", "N", "N", "Al", "Al", "Al", "Al", "Al", "Al", "Al", "Al", "N", "N", "N", "N", "N", "N", "N", "N", "Al", "Al", "Al", "Al", "Al", "Al", "Al", "Al", "N", "N", "N", "N", "N", "N", "N", "N", "Al", "Al", "Al", "Al", "Al", "Al", "Al", "Al", "N", "N", "N", "N", "N", "N", "N", "N", "Al", "Al", "Al", "Al", "Al", "Al", "Al", "Al", "N", "N", "N", "N", "N", "N", "N", "N", "Al", "Al", "Al", "Al", "Al", "Al", "Al", "Al", "N", "N", "N", "N", "N", "N", "N", "N", "Yb", "Ge", "Ge", "Ge", "Yb", "Yb", "Ge", "Ge", "Ge", "Yb", "Yb", "Yb", "Ge", "Ge", "Ge", "Ge", "Ge", "Ge", "Ge", "Yb", "Yb", "Yb", "Ge", "Ge", "Ge", "Ge", "Ge"], "cartesian_positions_angstrom": [[0.01, 4.605, -15.982], [4.064, 4.542, -15.773], [-4.044, 4.541, -15.776], [1.968, 2.341, -15.358], [-1.956, 2.34, -15.356], [0.011, 1.036, -13.351], [2.252, 6.666, -13.217], [-2.238, 6.666, -13.222], [0.006, 4.952, -12.908], [-1.871, 3.39, -12.811], [1.888, 3.393, -12.81], [-4.246, 4.277, -12.5], [4.264, 4.278, -12.496], [0.002, 5.37, -10.378], [-3.176, 5.311, -10.261], [3.181, 5.311, -10.256], [1.587, 8.161, -10.249], [-1.582, 8.16, -10.248], [1.554, 2.684, -10.208], [-1.55, 2.684, -10.207], [-0.0, 10.714, -10.096], [-1.586, 6.295, -9.836], [1.59, 6.296, -9.838], [0.002, 3.591, -9.689], [-4.677, 6.277, -9.641], [4.678, 6.278, -9.637], [0.002, 8.935, -9.618], [-3.066, 3.568, -9.579], [3.07, 3.567, -9.579], [-1.562, 6.281, -7.807], [1.562, 6.282, -7.807], [0.001, 3.594, -7.751], [-4.658, 6.282, -7.704], [4.659, 6.282, -7.702], [0.001, 8.943, -7.696], [-3.092, 3.582, -7.691], [3.094, 3.582, -7.691], [0.001, 5.399, -7.24], [-3.094, 5.39, -7.187], [3.095, 5.39, -7.187], [-1.558, 8.051, -7.18], [1.56, 8.051, -7.181], [0.001, 10.747, -7.175], [1.536, 2.691, -7.159], [-1.535, 2.691, -7.158], [-3.098, 5.385, -5.26], [-1.554, 8.058, -5.258], [-1.545, 2.693, -5.247], [0.001, 5.388, -5.286], [1.556, 8.059, -5.258], [0.001, -0.004, -5.25], [1.546, 2.692, -5.248], [3.1, 5.384, -5.26], [-4.658, 6.274, -4.694], [3.107, 3.587, -4.699], [-3.107, 3.587, -4.699], [-1.548, 6.271, -4.692], [0.0, 8.96, -4.698], [4.658, 6.274, -4.694], [0.0, 3.599, -4.693], [1.549, 6.271, -4.692], [-4.659, 6.276, -2.781], [3.106, 3.586, -2.781], [-3.106, 3.586, -2.781], [-1.553, 6.276, -2.781], [0.0, 8.966, -2.781], [4.659, 6.276, -2.781], [0.0, 3.586, -2.781], [1.553, 6.276, -2.781], [-3.106, 5.38, -2.193], [-1.553, 8.069, -2.193], [-1.553, 2.69, -2.193], [0.0, 5.38, -2.193], [1.553, 8.069, -2.193], [0.0, 0.0, -2.193], [1.553, 2.69, -2.193], [3.106, 5.38, -2.193], [-3.106, 5.38, -0.294], [-1.553, 8.069, -0.294], [-1.553, 2.69, -0.294], [0.0, 5.38, -0.294], [1.553, 8.069, -0.294], [0.0, 0.0, -0.294], [1.553, 2.69, -0.294], [3.106, 5.38, -0.294], [-4.659, 6.276, 0.294], [3.106, 3.586, 0.294], [-3.106, 3.586, 0.294], [-1.553, 6.276, 0.294], [0.0, 8.966, 0.294], [4.659, 6.276, 0.294], [0.0, 3.586, 0.294], [1.553, 6.276, 0.294], [-4.659, 6.276, 2.193], [3.106, 3.586, 2.193], [-3.106, 3.586, 2.193], [-1.553, 6.276, 2.193], [0.0, 8.966, 2.193], [4.659, 6.276, 2.193], [0.0, 3.586, 2.193], [1.553, 6.276, 2.193], [-3.106, 5.38, 2.781], [-1.553, 8.069, 2.781], [-1.553, 2.69, 2.781], [0.0, 5.38, 2.781], [1.553, 8.069, 2.781], [0.0, 0.0, 2.781], [1.553, 2.69, 2.781], [3.106, 5.38, 2.781], [-3.105, 5.381, 4.682], [-1.552, 8.068, 4.682], [-1.553, 2.686, 4.68], [-0.001, 5.384, 4.681], [1.554, 8.066, 4.68], [0.003, 0.004, 4.681], [1.554, 2.689, 4.682], [3.107, 5.381, 4.688], [-4.656, 6.276, 5.28], [3.106, 3.584, 5.269], [-3.106, 3.585, 5.27], [-1.555, 6.276, 5.281], [0.004, 8.968, 5.264], [4.662, 6.276, 5.28], [-0.004, 3.588, 5.264], [1.55, 6.276, 5.28], [0.011, 8.974, 7.154], [-0.01, 3.595, 7.154], [-3.106, 3.588, 7.164], [3.106, 3.596, 7.168], [-4.653, 6.275, 7.185], [-1.558, 6.275, 7.185], [4.665, 6.266, 7.188], [1.548, 6.265, 7.188], [3.106, 5.378, 7.747], [1.554, 8.072, 7.762], [-1.553, 2.693, 7.762], [-6.196, 5.37, 7.776], [-0.015, 5.37, 7.776], [1.538, 2.705, 7.744], [-1.538, 8.086, 7.744], [-3.105, 5.366, 7.779], [1.557, 8.007, 9.646], [-1.553, 2.627, 9.647], [3.108, 5.36, 9.662], [-6.146, 5.426, 9.683], [-0.063, 5.427, 9.684], [1.552, 2.714, 9.628], [-1.548, 8.093, 9.628], [-3.104, 5.403, 9.692], [1.54, 6.24, 10.213], [4.674, 6.24, 10.212], [-3.105, 3.546, 10.275], [-1.592, 6.335, 10.272], [-4.619, 6.335, 10.272], [3.107, 3.589, 10.246], [0.039, 8.973, 10.3], [-0.037, 3.594, 10.301], [-3.108, 7.468, 12.087], [-3.108, 3.147, 12.166], [0.218, 8.675, 12.23], [-0.214, 3.296, 12.231], [4.924, 5.888, 12.579], [1.289, 5.888, 12.579], [-1.681, 5.112, 13.246], [-4.531, 5.114, 13.248], [3.105, 4.144, 14.595], [3.103, 7.232, 15.833], [-0.986, 7.305, 15.473], [0.982, 1.928, 15.47], [5.172, 5.006, 15.896], [1.035, 5.004, 15.898], [-1.271, 4.15, 15.465], [-4.946, 4.154, 15.467], [-3.113, 5.578, 17.073], [-1.269, 0.829, 18.101], [1.255, 6.21, 18.103], [3.101, 3.781, 18.288], [-0.931, 3.837, 18.475], [-5.287, 3.836, 18.475], [-1.096, 6.854, 18.663], [1.081, 1.473, 18.666], [-3.115, 2.582, 20.449], [-1.15, 8.26, 20.765], [1.138, 2.884, 20.763]]}, "structure_relaxed_in_r2scan": {"lattice_angstrom": [[6.212, 5.38, 0.0], [-6.212, 5.38, 0.0], [-3.109, 1.671, 36.217]], "species": ["Yb", "Yb", "Yb", "Ge", "Ge", "Yb", "Yb", "Yb", "Ge", "Ge", "Ge", "Ge", "Ge", "Al", "Al", "Al", "Al", "Al", "Al", "Al", "Al", "N", "N", "N", "N", "N", "N", "N", "N", "Al", "Al", "Al", "Al", "Al", "Al", "Al", "Al", "N", "N", "N", "N", "N", "N", "N", "N", "Al", "Al", "Al", "Al", "Al", "Al", "Al", "Al", "N", "N", "N", "N", "N", "N", "N", "N", "Al", "Al", "Al", "Al", "Al", "Al", "Al", "Al", "N", "N", "N", "N", "N", "N", "N", "N", "Al", "Al", "Al", "Al", "Al", "Al", "Al", "Al", "N", "N", "N", "N", "N", "N", "N", "N", "Al", "Al", "Al", "Al", "Al", "Al", "Al", "Al", "N", "N", "N", "N", "N", "N", "N", "N", "Al", "Al", "Al", "Al", "Al", "Al", "Al", "Al", "N", "N", "N", "N", "N", "N", "N", "N", "Al", "Al", "Al", "Al", "Al", "Al", "Al", "Al", "N", "N", "N", "N", "N", "N", "N", "N", "Al", "Al", "Al", "Al", "Al", "Al", "Al", "Al", "N", "N", "N", "N", "N", "N", "N", "N", "Yb", "Ge", "Ge", "Ge", "Yb", "Yb", "Ge", "Ge", "Ge", "Yb", "Yb", "Yb", "Ge", "Ge", "Ge", "Ge", "Ge", "Ge", "Ge", "Yb", "Yb", "Yb", "Ge", "Ge", "Ge", "Ge", "Ge"], "cartesian_positions_angstrom": [[0.001, 4.403, -15.78], [3.892, 4.436, -15.498], [-3.889, 4.436, -15.498], [1.921, 2.12, -15.222], [-1.919, 2.12, -15.222], [0.001, 0.989, -13.355], [2.28, 6.59, -13.088], [-2.279, 6.591, -13.087], [0.0, 4.941, -12.901], [-1.906, 3.353, -12.847], [1.907, 3.353, -12.847], [-4.341, 4.292, -12.452], [4.342, 4.293, -12.452], [0.0, 5.368, -10.362], [-3.198, 5.308, -10.254], [3.198, 5.308, -10.254], [1.578, 8.168, -10.262], [-1.577, 8.168, -10.262], [1.551, 2.676, -10.231], [-1.55, 2.676, -10.231], [-0.0, 10.708, -10.305], [-1.593, 6.294, -9.824], [1.593, 6.294, -9.824], [0.0, 3.591, -9.685], [-4.688, 6.278, -9.637], [4.688, 6.278, -9.636], [0.0, 8.944, -9.612], [-3.064, 3.564, -9.573], [3.065, 3.564, -9.573], [-1.567, 6.288, -7.825], [1.567, 6.288, -7.824], [0.0, 3.591, -7.769], [-4.674, 6.279, -7.738], [4.674, 6.279, -7.738], [0.0, 8.961, -7.73], [-3.09, 3.58, -7.705], [3.09, 3.58, -7.705], [0.0, 5.402, -7.24], [-3.099, 5.392, -7.183], [3.1, 5.392, -7.183], [-1.557, 8.056, -7.174], [1.557, 8.056, -7.174], [0.0, 10.75, -7.15], [1.534, 2.69, -7.15], [-1.534, 2.69, -7.15], [-3.1, 5.387, -5.27], [-1.552, 8.062, -5.267], [-1.545, 2.692, -5.256], [0.0, 5.389, -5.298], [1.553, 8.062, -5.267], [0.0, -0.002, -5.255], [1.546, 2.692, -5.256], [3.101, 5.387, -5.27], [-4.656, 6.276, -4.682], [3.108, 3.589, -4.692], [-3.107, 3.589, -4.692], [-1.548, 6.273, -4.688], [0.0, 8.961, -4.686], [4.657, 6.276, -4.682], [0.0, 3.602, -4.686], [1.548, 6.273, -4.688], [-4.659, 6.276, -2.781], [3.106, 3.586, -2.781], [-3.106, 3.586, -2.781], [-1.553, 6.276, -2.781], [0.0, 8.966, -2.781], [4.659, 6.276, -2.781], [0.0, 3.586, -2.781], [1.553, 6.276, -2.781], [-3.106, 5.38, -2.193], [-1.553, 8.069, -2.193], [-1.553, 2.69, -2.193], [0.0, 5.38, -2.193], [1.553, 8.069, -2.193], [0.0, 0.0, -2.193], [1.553, 2.69, -2.193], [3.106, 5.38, -2.193], [-3.106, 5.38, -0.294], [-1.553, 8.069, -0.294], [-1.553, 2.69, -0.294], [0.0, 5.38, -0.294], [1.553, 8.069, -0.294], [0.0, 0.0, -0.294], [1.553, 2.69, -0.294], [3.106, 5.38, -0.294], [-4.659, 6.276, 0.294], [3.106, 3.586, 0.294], [-3.106, 3.586, 0.294], [-1.553, 6.276, 0.294], [0.0, 8.966, 0.294], [4.659, 6.276, 0.294], [0.0, 3.586, 0.294], [1.553, 6.276, 0.294], [-4.659, 6.276, 2.193], [3.106, 3.586, 2.193], [-3.106, 3.586, 2.193], [-1.553, 6.276, 2.193], [0.0, 8.966, 2.193], [4.659, 6.276, 2.193], [0.0, 3.586, 2.193], [1.553, 6.276, 2.193], [-3.106, 5.38, 2.781], [-1.553, 8.069, 2.781], [-1.553, 2.69, 2.781], [0.0, 5.38, 2.781], [1.553, 8.069, 2.781], [0.0, 0.0, 2.781], [1.553, 2.69, 2.781], [3.106, 5.38, 2.781], [-3.106, 5.376, 4.687], [-1.552, 8.067, 4.688], [-1.554, 2.683, 4.683], [-0.002, 5.379, 4.685], [1.554, 8.063, 4.683], [0.002, -0.0, 4.685], [1.552, 2.688, 4.688], [3.106, 5.378, 4.689], [-4.657, 6.272, 5.265], [3.106, 3.585, 5.258], [-3.106, 3.578, 5.262], [-1.555, 6.272, 5.265], [0.007, 8.965, 5.257], [4.661, 6.272, 5.269], [-0.006, 3.585, 5.257], [1.551, 6.272, 5.269], [0.016, 8.97, 7.156], [-0.016, 3.59, 7.156], [-3.106, 3.572, 7.163], [3.106, 3.594, 7.163], [-4.655, 6.269, 7.175], [-1.557, 6.269, 7.175], [4.661, 6.26, 7.184], [1.55, 6.26, 7.184], [3.106, 5.374, 7.751], [1.555, 8.059, 7.755], [-1.556, 2.68, 7.755], [-6.2, 5.372, 7.759], [-0.013, 5.372, 7.759], [1.539, 2.698, 7.71], [-1.539, 8.078, 7.709], [-3.106, 5.356, 7.747], [1.556, 8.004, 9.656], [-1.556, 2.624, 9.656], [3.106, 5.342, 9.681], [-6.146, 5.415, 9.678], [-0.065, 5.415, 9.678], [1.538, 2.711, 9.594], [-1.538, 8.091, 9.594], [-3.106, 5.382, 9.66], [1.538, 6.232, 10.242], [4.674, 6.232, 10.242], [-3.106, 3.546, 10.256], [-1.602, 6.334, 10.235], [-4.61, 6.334, 10.236], [3.106, 3.555, 10.206], [0.035, 8.969, 10.235], [-0.035, 3.59, 10.236], [-3.106, 7.393, 11.919], [-3.107, 3.205, 12.189], [0.14, 8.731, 12.212], [-0.142, 3.351, 12.213], [4.936, 5.999, 12.497], [1.272, 6.0, 12.496], [-1.62, 5.2, 13.165], [-4.594, 5.2, 13.164], [3.104, 4.188, 14.298], [3.104, 7.183, 15.588], [-1.01, 7.371, 15.242], [1.005, 1.991, 15.241], [5.22, 5.092, 15.583], [0.987, 5.093, 15.582], [-1.364, 4.15, 15.342], [-4.852, 4.15, 15.342], [-3.108, 5.758, 16.869], [-1.28, 1.006, 17.819], [1.275, 6.386, 17.818], [3.103, 3.99, 17.881], [-0.877, 4.044, 18.096], [-5.34, 4.043, 18.096], [-1.094, 7.065, 18.295], [1.09, 1.686, 18.295], [-3.108, 2.426, 19.568], [-1.245, 8.58, 20.29], [1.24, 3.2, 20.29]]}}], "notes_on_the_results": {"notes": ["the relaxation of cell 1 stopped before it had settled, so those values aren't a fully relaxed interface's", "the search could add or remove atoms at the chemical potentials given, as if from a reservoir, and the interface energy includes what that gained; had the two crystals been their only source, with pure elements left over, the same cells would give 1.77 J/m², or less if those elements reacted in turn", "the learned potential has this contact's own cell up to 6% from r²SCAN's, so its choice of cells is less sure"]}, "run_times": ["structure search with the learned potential PET-MAD, 2 runs (174 to 184 atoms): 734 to 782 s each on 16 vCPUs (AMD EPYC).", "r²SCAN relaxation in our DFT code, 2 runs (174 to 184 atoms): 2,387 to 4,207 s each on 16 vCPUs (AMD EPYC).", "r²SCAN single point in our DFT code, 2 runs (174 to 184 atoms): 2,245 to 2,967 s each on 16 vCPUs (AMD EPYC).", "r²SCAN relaxation of the bulk contact, strained and unstrained, in our DFT code, 2 runs (8 atoms): 151 to 205 s each on 4 vCPUs (AMD EPYC)."]}